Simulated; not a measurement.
{"property": "capture of carriers at a defect's level", "host": "monoclinic HfO₂", "formula": "HfO2", "space_group": "P2_1/c", "defect": "an interstitial F next to an interstitial F", "symbol": "F_i–F_i", "level": "(-1/-2)", "method": "Every value is calculated by DFT, and not measured, in our plane-wave PAW DFT code. Each is under its method's name: the screened hybrid HSE06; DD-r²SCAN, which is r²SCAN with a share of 1/ε∞ = 0.22 of unscreened exact exchange; the middle-range hybrid HISS; or plain r²SCAN, whose gap is too narrow. The cell has 144 sites, on r²SCAN's lattice, with one mean-value k-point and smooth cutoffs centred on 510 eV (HSE06 and HISS) and 570 eV (DD-r²SCAN and r²SCAN). Each charge's start came from a search of many sites, shapes and spins in r²SCAN and HSE06, on an earlier build. HSE06 relaxed those starts. To find two states that a downhill path joins, one charge's structure is then given the other charge and relaxed. Each method relaxed both states at those spins, and followed each along the line through the minima, with closed shells kept unpolarised. Lower electronic states were searched for at both minima's structures, and not at the other points. The points take a looser SCF tolerance than the default, which moved a test's energy by under 0.2 meV. Where the carrier leaves its orbital on the defect, the difference of the two curves is extended as a straight line. Levels have Kumagai and Oba's correction (Phys. Rev. B 89, 195205), and count from that method's own band edges. The ions beyond the cell are added, as a second vibration that a point charge displaces, to the relaxation energies, Huang–Rhys factors, light, barriers and cross-sections. Cross-sections follow Alkauskas, Yan and Van de Walle (Phys. Rev. B 90, 075202), on each method's anharmonic curves. All take HSE06's electron–phonon coupling with the bands within 26 meV of the edge, uncorrected for the cell's charge, and a point charge's Sommerfeld factor at HSE06's harmonic mean mass. That analysis is by our own code. There is no spin–orbit coupling, dispersion term, vibrational entropy or narrowing of the gap by vibrations.", "lab_check": {"result": "This kind missed most of the marks that were set before it was compared with measurements. Only its levels passed. The figures are HSE06's, mostly for Si, Ge and GaN, and no gate oxide or silicon nitride was checked.", "levels": "Passed in HSE06 and DD-r²SCAN, and missed in the other two. 55 of 57 were found, and missed by 0.13 eV on average (10% of the gap), and by up to 0.67. DD-r²SCAN's missed by 0.13, HISS's by 0.18 and r²SCAN's by 0.28. Differences within a host missed by 0.14 eV, which is 90% of their mean size, though those over 0.2 eV had the right sign in 93% of pairs. The only three in oxides (Ga₂O₃ and ZnO) were all about 0.4 eV too shallow (34 to 71% of their depth). HSE06's gaps of GaN and AlN are 8% too narrow, and the other hybrids' 5 to 16% too wide. Oxides' gaps may be further off.", "relaxation_energies": "Missed. 20 were too large by 0.17 eV on average (53% of the measured mean), as an offset and not a factor, and the other hybrids' were larger still. In GaN about 0.07 eV of that comes from how the measured ones are defined. Changes within a host were good to 28%, and those over 0.1 eV had the right sign in 96% of pairs. Ten phonon energies were 37% too low, largely as they leave out the ions beyond the cell.", "light": "Missed. All 16 energies were too low, by 0.45 eV on average (17%; DD-r²SCAN's missed by 12% and HISS's by 11%) and by up to 1.3 in ZnO, though changes over 0.2 eV within a host all had the right sign. Ten widths in GaN were within 11% on average, but their order was unreliable.", "cross_sections": "Missed badly. 30 of 44 got a value. The 16 that release under three times their relaxation energy were off by a median factor of 10, and by up to 10⁵. The other 14 were off by a median factor of about 6,000, and by up to 10¹⁰ or more, nearly all too low, as were all 7 at attractive centres.", "barriers": "Missed. The cross-sections' own had a value for only 11, which missed by 0.02 eV on average, or as much as their size. Of the 16 classical barriers on the curves, 8 were under 0.1 eV, and the rest were 0.12 to 2.3 eV. So a high barrier or a small cross-section here doesn't show that the real capture is slow."}, "known_error": "A random sample, of 69 levels of 25 defects, was repeated in HSE06 in a cell about twice as large, at one k-point. In gaps over 2 eV the levels moved by 0.3% of the gap on average, the relaxation energies by 1.5% of their mean and the barriers by 5% of theirs. In narrower gaps those were 1.3%, 7% and 27%, the last mostly in a few cases. Cross-sections typically moved under twofold, but at worst by over 10⁵ (in Ge). By the later, fuller set of those repeats, about one in nine distances between the minima, and one in seven Huang–Rhys factors, moved by 10% or more. Searching 26 crossings in all coordinates changed their barriers by about 20% of their mean, and lowered 5 by over 0.1 eV. In a small cell, VASP's HSE06 repeated 172 sums of the two relaxation energies to 0.3% of their mean in the wider gaps, and to 0.5% in the narrower. In one more it ended in another electronic state, and was 55% higher. A barrier that rests on an extended curve is rough. Searching 61 defects again, with three times the random moves, found a lower state at 7 of their 183 stable charges (4%).", "definitions": "Q is the mass-weighted distance along the straight line from the higher charge's minimum (x = 0) to the lower's (x = 1). A charge's relaxation energy is its energy at the other's structure above its own minimum. Its phonon energy is from the cell's curvature along Q about that minimum, and its Huang–Rhys factor counts the phonons in its relaxation. A barrier on the curves is the least classical energy at which the two states meet, with the carrier at its band's edge. Tunnelling or a crossing off the line can make a real activation energy far lower, and a repulsive centre's field adds to it. Marcus's is (released − λ)²/4λ, for the mean relaxation energy λ, where the two are within twofold. A capture is inverted if it releases more than the final charge's relaxation energy. Light's energies are vertical ones, between the level and that band's edge. They're given where they lie in the gap and both charges keep the carrier on the defect, and don't show that it glows. A width is at half height, for a Gaussian. It takes one vibration along the line for all those in the cell, and so is narrower than they would give wherever soft and stiff ones both take part. A cross-section is for direct capture by many phonons alone, into one final structure, and is the coefficient over √(3kT/m), with the density-of-states mass. It leaves out capture through excited or hydrogen-like states, other vibrations, Auger capture and light, so a real one can be far larger. The carrier is taken to be in its band, though many oxides trap holes by themselves. A host's atom between the sites, with an empty site beside it, has sometimes just swung aside by about 1 Å, with its bonds whole. A small v is a vacancy.", "notes_with_values_in_HSE06_unless_they_name_another_method": ["In this host HSE06 traps a hole with no defect, about 0.11 eV from its band's edge. So a defect binds one only by as much as its level is deeper than that.", "Some of these results are doubtful; see the notes after them."], "band_gap_eV": {"HSE06": 5.72, "DD-r²SCAN": 6.58, "HISS": 6.58, "r²SCAN": 4.59}, "level_above_valence_band_eV": {"HSE06": 1.34, "DD-r²SCAN": 1.82, "HISS": 1.85, "r²SCAN": 0.69}, "distance_between_the_minima_u½Å": {"HSE06": 3.44, "DD-r²SCAN": 3.58, "HISS": 3.63, "r²SCAN": 3.24}, "longest_move_of_an_atom_Å": {"HSE06": 0.25, "DD-r²SCAN": 0.24, "HISS": 0.24, "r²SCAN": 0.23}, "part_of_each_relaxation_energy_from_ions_beyond_the_cell_eV": 0.28, "states": [{"charge": -1, "net_spin_μB": 1, "structure_in_HSE06": "One F lies between the sites, with 5 O at 2.09 to 2.56 Å and 3 Hf at 2.22 to 2.44 Å. One F lies between the sites, with 3 Hf at 2.14 to 2.44 Å and 6 O at 2.25 to 2.58 Å.", "relaxation_is_a_rough_one_from_an_extended_curve_in": "HSE06 and r²SCAN", "relaxation_energy_eV": {"HSE06": 1.38, "DD-r²SCAN": 1.46, "HISS": 1.59, "r²SCAN": 1.17}, "phonon_energy_meV": {"HSE06": 29, "DD-r²SCAN": 29, "HISS": 29, "r²SCAN": 27}, "Huang_Rhys_factor": {"HSE06": 41.0, "DD-r²SCAN": 44.0, "HISS": 48.0, "r²SCAN": 36.0}}, {"charge": -2, "net_spin_μB": 0, "structure_in_HSE06": "One F lies between the sites, with 3 Hf at 2.14 to 2.48 Å and 6 O at 2.25 to 2.60 Å. One F lies between the sites, with 3 Hf at 2.14 to 2.48 Å and 6 O at 2.25 to 2.60 Å. Those two atoms are 6.83 Å apart.", "relaxation_energy_eV": {"HSE06": 1.67, "DD-r²SCAN": 1.72, "HISS": 1.78, "r²SCAN": 1.5}, "phonon_energy_meV": {"HSE06": 32, "DD-r²SCAN": 31, "HISS": 32, "r²SCAN": 32}, "Huang_Rhys_factor": {"HSE06": 47.0, "DD-r²SCAN": 49.0, "HISS": 51.0, "r²SCAN": 42.0}}], "electron_capture": {"reaction": "F_i–F_i(-1) + e⁻ → F_i–F_i(-2)", "centre": "repulsive", "energy_released_eV": {"HSE06": 4.38, "DD-r²SCAN": 4.76, "HISS": 4.73, "r²SCAN": 3.89}, "Marcus's_barrier_eV": {"HSE06": 1.33, "DD-r²SCAN": 1.58, "HISS": 1.38, "r²SCAN": 1.23}, "emitted_light_eV": {"HSE06": 2.71, "DD-r²SCAN": 3.04, "HISS": 2.95, "r²SCAN": 2.39}, "its_width_at_0_K_eV": {"HSE06": 0.62, "DD-r²SCAN": 0.62, "HISS": 0.62, "r²SCAN": 0.6}, "absorbed_light_that_frees_the_carrier_eV": {"DD-r²SCAN": 6.21, "HISS": 6.32}, "direct_multiphonon_cross_section_at_300_K_cm²": {"HSE06": "under 1e-24", "DD-r²SCAN": "under 1e-24", "HISS": "under 1e-24", "r²SCAN": "under 1e-24"}, "in_HSE06": {"coupling_eV_per_u½Å": 0.0072, "coupling_taken_at": "F_i–F_i(-1)", "Sommerfeld_factor_at_300_K": 0.009}}, "hole_capture": {"reaction": "F_i–F_i(-2) + h⁺ → F_i–F_i(-1)", "centre": "attractive", "energy_released_eV": {"HSE06": 1.34, "DD-r²SCAN": 1.82, "HISS": 1.85, "r²SCAN": 0.69}, "barrier_rests_on_an_extended_curve_in": "HSE06, DD-r²SCAN, HISS and r²SCAN", "barrier_on_the_curves_eV": {"HSE06": 0.0, "DD-r²SCAN": 0.03, "HISS": 0.01, "r²SCAN": 0.05}, "Marcus's_barrier_eV": {"HSE06": 0.01, "DD-r²SCAN": 0.01, "HISS": 0.0, "r²SCAN": 0.08}, "emitted_light_eV": {"DD-r²SCAN": 0.37, "HISS": 0.26}, "absorbed_light_that_frees_the_carrier_eV": {"HSE06": 3.01, "DD-r²SCAN": 3.54, "HISS": 3.63, "r²SCAN": 2.19}, "doubts_on_the_cross_section": "A value over 1.4e-14 cm² passes what s-wave scattering allows at 300 K, so it only shows that the capture is very fast.", "direct_multiphonon_cross_section_at_300_K_cm²": {"HSE06": 1.4e-13, "DD-r²SCAN": 7.2e-14, "HISS": 1.1e-13, "r²SCAN": 1.9e-14}, "its_range_among_the_hybrids_in_decades": 0.3, "in_HSE06": {"coupling_eV_per_u½Å": 0.011, "coupling_taken_at": "F_i–F_i(-1)", "Sommerfeld_factor_at_300_K": 30.0, "coefficient_at_300_K_cm³_per_s": 9.5e-07, "cross_section_cm²": {"150 K": 3.4e-13, "450 K": 8.3e-14}, "its_activation_energy_near_300_K_eV": -0.03}}, "agreement_between_methods": {"the_level_lies": {"in the gap's lower half": "HSE06, DD-r²SCAN, HISS and r²SCAN"}, "the_lower_barrier_on_the_curves_is": {"the hole's": "HSE06, DD-r²SCAN, HISS and r²SCAN"}, "the_electron's_capture_is": {"inverted": "HSE06, DD-r²SCAN, HISS and r²SCAN"}, "the_hole's_capture_is": {"not inverted": "HSE06 and r²SCAN", "inverted": "DD-r²SCAN and HISS"}, "range_of_λ_among_the_hybrids_as_percent_of_its_mean": 10}, "atoms_in_HSE06": {"orbital_that_takes_the_carrier": "By Löwdin's projections at x = 0.5 and one k-point, which can make like atoms differ, it has 60% on O1 (mostly p), 18% on O9 (mostly p) and 7% on F1 (mostly p), and 6% on the half of the atoms that is furthest from the defect.", "bonds_and_near_distances_that_change_most_Å_from_-1_to_-2": ["O1–O9 2.23 → 2.46", "Hf4–F1 2.357 → 2.140", "Hf2–O1 2.221 → 2.065", "O8–Hf2 2.181 → 2.325", "Hf5–O1 2.231 → 2.094", "Hf7–O9 2.147 → 2.052", "Hf5–O7 2.269 → 2.359"], "columns": "atom | place at x = 0, in Å from the defect's middle | move to x = 1, in Å | moments at x = 0 and 1, in μB | Bader charges likewise", "about_those_places": "The cell is periodic, and some of these atoms lie nearer to each other, or to the defect's middle, by their images in the next cell than by these places."}, "curves_in_HSE06": {"columns": "x | Q in u½Å | the cell's energy in eV above its own minimum, of F_i–F_i(-1) | of F_i–F_i(-2). Brackets mark a point that the curve leaves out, as one charge's electrons are changing their state there or before it, and a dash one that wasn't obtained.", "points": ["-1.42 | -4.88 | 2.614 | (7.768)", "-1.06 | -3.63 | 1.410 | 5.706", "-0.70 | -2.42 | 0.609 | 3.941", "-0.35 | -1.20 | 0.147 | 2.494", "0.00 | 0.00 | 0.000 | 1.385", "0.25 | 0.86 | 0.073 | 0.787", "0.50 | 1.72 | 0.285 | 0.354", "0.75 | 2.58 | 0.621 | 0.090", "1.00 | 3.44 | (1.014) | 0.000", "1.31 | 4.52 | (1.158) | 0.147", "1.63 | 5.62 | – | 0.611", "1.95 | 6.70 | – | 1.414", "2.27 | 7.80 | – | 2.619"]}, "host_crystal": {"primitive_cell_Å": ["5.1136 0.0000 -0.0068", "0.0000 5.1816 0.0000", "-0.8647 0.0000 5.2237"], "supercell_matrix": [[-1, 2, -1], [1, 2, 1], [2, -1, -1]], "nearest_image_Å": 12.4, "means_over_directions_in_r²SCAN": {"optical_permittivity": 4.55, "static_permittivity": 17.6, "mean_longitudinal_optical_phonon_meV": 83}, "masses_of_one_band_and_valley_in_HSE06": {"electron": {"density_of_states": 1.6, "harmonic_mean": 1.3}, "hole": {"density_of_states": 3.1, "harmonic_mean": 2.7}}}, "notes_on_the_results": {"notes_with_values_in_HSE06_unless_they_name_another_method": ["This F_i–F_i(-1) lies 0.10 eV above the lowest that was found at that charge, and so is metastable. The level between the two charges' lowest states is at 1.44 eV from the valence band's edge.", "In F_i–F_i(-1) the parts have moved apart."]}, "run_times": ["HSE06 relaxation and search for lower electronic states in our DFT code, 4 runs (146 atoms): 28 to 77 s each on one H100.", "HSE06 in our DFT code: both charges' relaxations, the points of both curves, and the searches for lower electronic states (146 atoms): 243 s on one H100.", "HSE06 relaxation of the perfect supercell, and band edges in the primitive cell, in our DFT code (144 atoms): 19 s on one H200.", "HSE06 electron–phonon couplings with the band edges in our DFT code (146 atoms): 179 s on one H100.", "DD-r²SCAN in our DFT code: both charges' relaxations, the points of both curves, and the searches for lower electronic states (146 atoms): 360 s on one H100.", "DD-r²SCAN relaxation of the perfect supercell, and band edges in the primitive cell, in our DFT code (144 atoms): 26 s on one H200.", "HISS in our DFT code: both charges' relaxations, the points of both curves, and the searches for lower electronic states (146 atoms): 274 s on one H100.", "HISS relaxation of the perfect supercell, and band edges in the primitive cell, in our DFT code (144 atoms): 49 s on one H200.", "r²SCAN in our DFT code: both charges' relaxations, the points of both curves, and the searches for lower electronic states (146 atoms): 1,520 s on 32 vCPUs (AMD EPYC 9755).", "r²SCAN relaxation of the perfect supercell, and band edges in the primitive cell, in our DFT code (144 atoms): 21 s on 32 vCPUs (AMD EPYC)."]}